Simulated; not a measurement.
{"formula": "Ho5In3", "space_group": "P6_3/mcm", "property": "orbital make-up of the electronic states", "method": {"name": "r²SCAN, with Löwdin's projections of the states", "program": "our DFT code", "known_error": "In our tests on 61 crystals, our DFT code and VASP agreed within 0.05 eV on a centre and 1 point on a share nine times in ten, but another choice of orbitals often changes a share by 10 to 60% of itself, and typically moves a centre by 0.1 eV, or by 0.3 for an early metal's d and 0.7 for a metal's p."}, "notes": ["Our DFT code projects the states on free atoms' orbitals, made orthogonal by Löwdin's method, and our own script averages over energy, so counts and shares are approximate.", "A shell's centre is the mean energy of the middle 80% of its filled states, over all its element's atoms, and its marks are the means around their 10% and 90% points. Its count includes its share of the bonds, so a formally empty shell has one too.", "Energies are from the Fermi level, and states are counted down to −17 eV. A shell may have gaps between its marks, so its centre is a mean and needn't be a level. Weight in a distant band can pull a mark far out, and the centre too.", "Densities of states are of both spins, and are converged to about 5%, except beside narrow peaks and in dips. Those at the Fermi level are averaged over about 0.1 eV, so beside a steep edge they take in its tail.", "The rest of the states lies in shells that aren't named, such as most elements' outer s, or in no orbital, as between the atoms. Most metals' empty p shells aren't projected on, so their neighbours' counts and shares take in part of that weight.", "The d shell of Ho is wide enough to take in part of the neighbours' states, so its weight in the filled states and at the Fermi level can be too high.", "These states are calculated without spin–orbit coupling, which would split In 5p.", "The remaining notes are on the crystal's structure and ground state.", "A real form can lie above another if it is made at high pressure or temperature. DFT can also misrank two forms, as r²SCAN puts rutile above anatase, and hcp Co above bcc.", "Ho is calculated as trivalent, with its 4f electrons held in the core, so their moment and levels are left out. Its PAW file is pslibrary's, regenerated with an added f projector that was set by agreement with VASP."], "caution": "The crystal's structure or ground state is in some doubt; see the notes after the results.", "structure": {"cell": {"a": 8.977, "c": 6.522}, "sites": [["Ho", "4d", "1/3", "2/3", 0], ["Ho", "6g", 0.2374, 0, 0.25], ["In", "6g", 0.5984, 0, 0.25]], "relaxed_in": "r²SCAN", "starting_structure": "a calculated one from the Materials Project"}, "values": {"filled_shells": {"Ho 5d": {"electrons_per_atom": 1.9, "centre_eV": -1.24, "lower_mark_eV": -4.6, "upper_mark_eV": -0.1}, "In 5s": {"electrons_per_atom": 1.2, "centre_eV": -5.4, "lower_mark_eV": -6.6, "upper_mark_eV": -3.0}, "In 5p": {"electrons_per_atom": 2.5, "centre_eV": -1.36, "lower_mark_eV": -3.6, "upper_mark_eV": -0.2}}, "states_at_the_fermi_level_per_eV_per_atom": 1.15, "mean_states_per_eV_per_atom_in_ranges_from_the_fermi_level": {"−1.5 to 0 eV": 0.98, "−0.3 to 0 eV": 1.46, "0 to 0.3 eV": 0.7, "0 to 1.5 eV": 0.7}, "shares_at_the_fermi_level_percent": {"Ho 5d": 64, "In 5p": 31, "In 5s": 1, "the rest": 4}, "states_at_the_fermi_level_per_eV_per_atom_of_its_element": {"Ho 5d": 1.19, "In 5s": 0.026, "In 5p": 0.94}}, "ground_state": {"method": "r²SCAN", "program": "our DFT code", "energy_above_hull_meV_per_atom": 24, "magnetic_order_without_4f_moments": "none"}, "notes_on_the_results": {"notes": ["Within 1.5 eV of the Fermi level the density of states, per eV and atom and averaged over about 0.1 eV, is highest (1.59) at −0.10 eV. It stays above half of that from −0.78 to +0.08 eV. Within 1.5 eV of the Fermi level it is lowest (0.40) at the lower end of that range.", "The remaining notes are on the crystal's structure and ground state.", "Another structure of this formula, one from the Materials Project in space group I4/mcm, lies 24 meV per atom below the crystal."]}, "run_times": {"this_property": ["Our DFT code, r²SCAN single point with density of states (16 atoms, 150 k-points, 810-point k-mesh for the density of states): 36 s on 16 vCPUs (AMD EPYC)."]}}